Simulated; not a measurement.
{"formula": "Ti3Cu3N", "space_group": "Fd-3m", "property": "electric field gradients and quadrupole couplings", "method": {"name": "r²SCAN", "program": "dft", "known_error": "In our tests on 74 crystals, none a known magnet or with a U, 83 quadrupole couplings lay typically 10% from the measured ones, but small ones can be far off, and in four salts with nearly degenerate d orbitals Fe's Mössbauer splittings were mostly 1.6 to 3 times too large."}, "notes": ["The gradients are for atoms at rest. Vzz is the tensor's principal value of largest size. A coupling is the size of eQVzz/h, for the isotope's tabulated quadrupole moment Q (Stone, IAEA, INDC(NDS)-0833, 2021). A site's number counts its element's sites in the structure's order.", "The gradients are those of the magnetic state, whose order, uneven filling of the orbitals or slight distortion can give a site a gradient or an asymmetry that the structure's symmetry forbids. Where it makes a site's atoms differ, the largest is given. An NQR line leaves out the hyperfine field of that order, which would split it."], "caution": "Some of these results are doubtful; see the notes after them.", "values": {"sites": {"Ti": {"Vzz_1e21_V_per_m2": -4.57, "asymmetry": 0.53, "isotope": "49Ti", "quadrupole_coupling_size_MHz": 27.3, "highest_NQR_line_MHz": 5.68}, "Cu1": {"Vzz_1e21_V_per_m2": -0.72, "asymmetry": 0.0, "Vzz_axis": "along ⟨111⟩", "isotope": "63Cu", "quadrupole_coupling_size_MHz": 3.83, "highest_NQR_line_MHz": 1.92}, "Cu2": {"Vzz_1e21_V_per_m2": 0.24, "asymmetry": 0.0, "Vzz_axis": "along ⟨111⟩", "isotope": "63Cu", "quadrupole_coupling_size_MHz": 1.3, "highest_NQR_line_MHz": 0.65}, "N": {"Vzz_1e21_V_per_m2": -0.33, "asymmetry": 0.0, "isotope": "14N", "quadrupole_coupling_size_MHz": 0.165, "highest_NQR_line_MHz": 0.123}}}, "structure": {"origin_choice": 2, "cell": {"a": 11.152}, "sites": [["Ti", "48f", 0.4384, 0.125, 0.125], ["Cu", "16c", 0, 0, 0], ["Cu", "32e", 0.2086, 0.2086, 0.2086], ["N", "16d", 0.5, 0.5, 0.5]], "relaxed_in": "r²SCAN", "starting_structure": "a calculated one from the Alexandria database"}, "ground_state": {"method": "r²SCAN", "program": "dft", "energy_above_hull_meV_per_atom": 0, "magnetic_order": "ferromagnetic", "kind_of_order_is_decided_in_this_method": false}, "notes_on_the_results": {"notes": ["At Cu1, a coarser mesh of k-points changes the gradient by 9%.", "By Löwdin's projections, Cu1's d orbitals hold 9.71 electrons, and dxy + dx²−y² − (dxz + dyz)/2 − dz² is −0.03, with z along the axis of Vzz; Cu2's d orbitals hold 9.69 electrons, and dxy + dx²−y² − (dxz + dyz)/2 − dz² is +0.01, with z along the axis of Vzz. These counts move charge from anions to cations, so they compare only between sites with like neighbours, and to about 0.03 electron. A positive imbalance makes Vzz more positive, but uneven p orbitals, which aren't counted, often outweigh it.", "At Ti and N, a coarser mesh of k-points may change the gradient by up to a quarter, or by 0.04 × 10²¹ V/m² where it is small.", "The remaining notes are on the crystal's structure and ground state.", "The magnetic order is undecided, since the lowest states are too close to rank with confidence. DFT often gives a metal weak moments that the real one lacks, so this one's may not be real."]}, "run_times": {"this_property": ["r²SCAN single point with electric field gradients, 2 runs (28 atoms, spin-polarised): 30 s (6×6×6 k-mesh) and 54 s (7×7×7 k-mesh) on 16 vCPUs (Intel Xeon).", "r²SCAN single point (28 atoms, 7×7×7 k-mesh, spin-polarised): 50 s on 16 vCPUs (Intel Xeon).", "Together these used 36 vCPU-minutes."]}}